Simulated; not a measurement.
{"material": "Pt₂Ge on ZnO(0001)", "family": "contacts to zinc oxide and gallium oxide", "design": {"semiconductor": "ZnO", "face": "(0001)", "contact": "Pt2Ge"}, "name": "Pt₂Ge on ZnO(0001)", "semiconductor": "ZnO", "semiconductor_face": "(0001)", "contact": "Pt2Ge", "contact_structure": "Fe₂P type", "contact_space_group": "P-62m", "spin": "none, so any magnetic order is left out", "terminating_element": null, "segregated_element": null, "method": "Periodic cells of alternating semiconductor and contact, each with two interfaces and its own orientation of the contact, which takes the strain. The learned potential PET-MAD chose each cell's endings and arrangement. Our DFT code then relaxed all but the semiconductor's middle in r²SCAN (PAW, 480 eV). A barrier joins r²SCAN's Fermi level to the bulk's HSE06 band edges through the electrostatic potential in that middle, with spin–orbit coupling in the valence edge. It is the named face's, and the interface energy is the mean of that face's and the opposite one's. The interface energy is against the bulk semiconductor and the strained contact, whose strain energy is the learned potential's, at the chemical potentials given, which are in the middle of any range that is left free, and against the pure element for any added atoms. That with no reservoir has each cell at the potentials that favour it least, of those that the two crystals allow. A relaxation has settled once its forces are under 0.12 eV/Å and the next step promises under 0.03 eV, or once they are under 0.35 eV/Å and two steps have gained under 0.03 eV.", "check_against_measurements": {"summary": "This method failed its comparison with measurements on such contacts. Against published electron barriers of 28 contacts on ZnO and β-Ga₂O₃, it was 0.57 eV off (root mean square), and 0.28 eV too low on average. The difference between two contacts was 0.75 eV off, which is worse than the 0.25 eV of predicting none, as it makes barriers vary with the metal far more than measured ones do. Compounds and interface energies are unchecked. That comparison came before the search was made to favour stoichiometric faces, and a rerun of most of its cases was still worse than predicting none. The calculated gaps of ZnO and β-Ga₂O₃ are only 2.50 and 4.19 eV, against a measured 3.35 (as quoted in Allen's thesis, University of Canterbury, 2008) and 4.88 (as quoted by Mock et al., Physical Review B 96, 245205, 2017), so hole barriers are probably too low. So these values are this method's, and aren't known to be a real contact's.", "properties": {}}, "notes": ["on this polar face the barrier is rough, as the potential's slope in the semiconductor's middle is followed in a straight line to the face", "every interface is clean and at 0 K; the search lets the outer 3 to 4 Å of each crystal mix, which for a reactive metal can take up most or all of the contact, as that may be only 11 Å thick", "the search is short and can miss the lowest arrangement, and the barriers have no image lowering or band bending", "the k-mesh is shifted to leave out the zone's centre, so states at a band's very edge aren't sampled; a negative barrier means that the Fermi level lies in the band, and its size is rough", "VASP supplied the band edges' small steps from the k-mesh to the true extrema, and the spin–orbit shift", "in choosing the cells, any more or less O than a stoichiometric face has was priced at whichever end of the semiconductor's range of chemical potentials favours it least", "the search could add or remove outer atoms, so the element that meets the contact needn't be the one that usually ends this face"], "caution": "Some of these results are doubtful; see the notes after them.", "electron_barrier_eV": 0.53, "hole_barrier_eV": 1.97, "hse06_band_gap_eV": 2.5, "interface_energy_J_per_m2": 1.02, "interface_energy_with_no_reservoir_J_per_m2": 1.18, "values_are": "means over the cells", "cells_without_a_result": 0, "barrier_standard_error_eV": 0.19, "barrier_standard_error_is": "from the 0.27 eV by which such a contact's cells usually scatter", "chemical_potentials_against_the_elements_eV": {"Zn": -1.64, "O": -1.64, "Pt": -0.27, "Ge": -0.54}, "cells": [{"contact_face": "(0001)", "contact_strains_percent": [-3.5, -3.5], "area_angstrom2": 36.3, "formula": "Ge11O36Pt18Zn36", "electron_barrier_eV": 0.71, "hole_barrier_eV": 1.79, "interface_energy_J_per_m2": 0.87, "rough_electron_barrier_at_the_opposite_face_eV": 0.36, "k_mesh": [6, 6, 1], "largest_force_eV_per_angstrom": 0.085, "relaxation_settled": true, "thickest_mixed_layer_angstrom": 0.0, "contact_atoms": 29, "contact_atoms_over_3.6_angstrom_from_the_semiconductors": 20, "structure_from_the_learned_potential": {"lattice_angstrom": [[6.478, 0.0, 0.0], [-3.239, 5.61, 0.0], [2.287, 0.767, 36.848]], "species": ["Pt", "Pt", "Pt", "Ge", "Ge", "Ge", "Pt", "O", "O", "O", "O", "Zn", "Zn", "Zn", "Zn", "O", "O", "O", "O", "Zn", "Zn", "Zn", "Zn", "O", "O", "O", "O", "Zn", "Zn", "Zn", "Zn", "O", "O", "O", "O", "Zn", "Zn", "Zn", "Zn", "O", "O", "O", "O", "Zn", "Zn", "Zn", "Zn", "O", "O", "O", "O", "Zn", "Zn", "Zn", "Zn", "O", "O", "O", "O", "Zn", "Zn", "Zn", "Zn", "O", "O", "O", "O", "Zn", "Zn", "Zn", "Zn", "O", "O", "O", "O", "Zn", "Zn", "Zn", "Zn", "Pt", "Pt", "Ge", "Ge", "Pt", "Ge", "Pt", "Pt", "Ge", "Pt", "Ge", "Pt", "Pt", "Pt", "Pt", "Pt", "Ge", "Ge", "Pt", "Ge", "Pt", "Pt"], "cartesian_positions_angstrom": [[-0.227, 0.564, -14.331], [2.806, 1.991, -14.212], [0.216, 4.219, -14.216], [-2.302, 4.114, -14.032], [3.901, 0.342, -12.706], [1.081, 2.453, -12.694], [-1.293, 2.336, -12.656], [3.33, 0.046, -10.917], [1.573, 2.757, -10.883], [-3.226, 5.598, -10.666], [-1.63, 2.857, -10.568], [-1.603, 4.748, -10.184], [1.7, 4.642, -10.132], [3.221, 1.91, -10.107], [-0.067, 1.783, -10.046], [1.612, 4.652, -8.178], [3.221, 1.872, -8.165], [-1.588, 4.698, -8.18], [-0.001, 1.874, -8.098], [-1.628, 2.836, -7.528], [3.251, 5.589, -7.53], [0.012, 5.608, -7.501], [1.61, 2.802, -7.474], [-0.0, -0.004, -5.553], [4.853, 2.811, -5.552], [0.006, 5.614, -5.538], [1.619, 2.806, -5.519], [1.624, 4.678, -4.894], [3.244, 1.872, -4.895], [-1.62, 4.677, -4.9], [-0.012, 1.864, -4.905], [1.619, 4.675, -2.929], [3.239, 1.87, -2.929], [-1.619, 4.675, -2.929], [0.0, 1.87, -2.929], [0.0, 0.0, -2.296], [4.858, 2.805, -2.296], [0.0, 5.61, -2.296], [1.619, 2.805, -2.296], [0.0, 0.0, -0.316], [4.858, 2.805, -0.316], [0.0, 5.61, -0.316], [1.619, 2.805, -0.316], [1.619, 4.675, 0.316], [3.239, 1.87, 0.316], [-1.619, 4.675, 0.316], [0.0, 1.87, 0.316], [1.619, 4.675, 2.296], [3.239, 1.87, 2.296], [-1.619, 4.675, 2.296], [0.0, 1.87, 2.296], [0.0, 0.0, 2.929], [4.858, 2.805, 2.929], [0.0, 5.61, 2.929], [1.619, 2.805, 2.929], [0.001, 0.008, 4.906], [4.867, 2.805, 4.911], [-0.002, 5.608, 4.91], [1.621, 2.803, 4.911], [1.624, 4.676, 5.52], [3.245, 1.869, 5.524], [-1.626, 4.676, 5.53], [0.005, 1.869, 5.547], [1.629, 4.677, 7.5], [-1.642, 4.678, 7.513], [3.256, 1.865, 7.508], [0.015, 1.87, 7.54], [-1.613, 2.812, 8.122], [-0.003, 5.594, 8.092], [1.646, 2.816, 8.119], [3.225, 5.607, 8.176], [-0.029, 5.57, 10.058], [-1.598, 2.814, 10.12], [1.701, 2.814, 10.109], [3.2, 5.628, 10.172], [0.049, 1.927, 10.709], [3.293, 1.798, 10.71], [-1.636, 4.682, 10.794], [1.567, 4.693, 10.915], [4.154, 0.627, 13.097], [0.899, 3.349, 13.104], [3.305, 2.925, 13.275], [0.066, 1.043, 13.294], [-1.665, 4.791, 13.341], [0.229, 4.796, 15.003], [2.064, 1.44, 15.022], [-1.185, 2.54, 15.025], [0.1, 1.063, 16.863], [-1.626, 4.8, 16.808], [3.343, 2.92, 16.858], [0.96, 3.331, 16.893], [4.2, 0.644, 16.908], [1.998, 1.36, 18.775], [-1.254, 2.649, 18.768], [2.602, 4.789, 18.769], [0.072, 4.776, 18.814], [0.056, 1.094, 20.535], [-1.683, 4.805, 20.686], [3.24, 2.928, 20.55], [0.858, 3.372, 20.888], [4.148, 0.678, 20.668]]}, "structure_relaxed_in_r2scan": {"lattice_angstrom": [[6.478, 0.0, 0.0], [-3.239, 5.61, 0.0], [2.333, 0.699, 36.851]], "species": ["Pt", "Pt", "Pt", "Ge", "Ge", "Ge", "Pt", "O", "O", "O", "O", "Zn", "Zn", "Zn", "Zn", "O", "O", "O", "O", "Zn", "Zn", "Zn", "Zn", "O", "O", "O", "O", "Zn", "Zn", "Zn", "Zn", "O", "O", "O", "O", "Zn", "Zn", "Zn", "Zn", "O", "O", "O", "O", "Zn", "Zn", "Zn", "Zn", "O", "O", "O", "O", "Zn", "Zn", "Zn", "Zn", "O", "O", "O", "O", "Zn", "Zn", "Zn", "Zn", "O", "O", "O", "O", "Zn", "Zn", "Zn", "Zn", "O", "O", "O", "O", "Zn", "Zn", "Zn", "Zn", "Pt", "Pt", "Ge", "Ge", "Pt", "Ge", "Pt", "Pt", "Ge", "Pt", "Ge", "Pt", "Pt", "Pt", "Pt", "Pt", "Ge", "Ge", "Pt", "Ge", "Pt", "Pt"], "cartesian_positions_angstrom": [[-0.218, 0.616, -14.221], [2.78, 2.098, -14.2], [0.25, 4.141, -14.188], [-2.285, 4.187, -14.045], [3.894, 0.369, -12.779], [1.042, 2.386, -12.65], [-1.353, 2.416, -12.662], [3.345, 0.051, -10.938], [1.555, 2.722, -10.86], [-3.215, 5.594, -10.579], [-1.638, 2.868, -10.513], [-1.57, 4.765, -10.179], [1.688, 4.633, -10.166], [3.22, 1.891, -10.112], [-0.092, 1.788, -10.01], [1.606, 4.638, -8.183], [3.219, 1.861, -8.155], [-1.574, 4.697, -8.151], [-0.004, 1.868, -8.058], [-1.634, 2.835, -7.531], [3.248, 5.572, -7.55], [0.026, 5.603, -7.495], [1.615, 2.797, -7.476], [-0.002, -0.011, -5.555], [4.85, 2.809, -5.544], [0.008, 5.611, -5.526], [1.618, 2.802, -5.512], [1.626, 4.675, -4.899], [3.243, 1.871, -4.9], [-1.621, 4.677, -4.909], [-0.014, 1.859, -4.918], [1.619, 4.675, -2.929], [3.239, 1.87, -2.929], [-1.619, 4.675, -2.929], [0.0, 1.87, -2.929], [0.0, 0.0, -2.296], [4.858, 2.805, -2.296], [0.0, 5.61, -2.296], [1.619, 2.805, -2.296], [0.0, 0.0, -0.316], [4.858, 2.805, -0.316], [0.0, 5.61, -0.316], [1.619, 2.805, -0.316], [1.619, 4.675, 0.316], [3.239, 1.87, 0.316], [-1.619, 4.675, 0.316], [0.0, 1.87, 0.316], [1.619, 4.675, 2.296], [3.239, 1.87, 2.296], [-1.619, 4.675, 2.296], [0.0, 1.87, 2.296], [0.0, 0.0, 2.929], [4.858, 2.805, 2.929], [0.0, 5.61, 2.929], [1.619, 2.805, 2.929], [-0.002, 0.008, 4.898], [4.867, 2.806, 4.904], [-0.004, 5.607, 4.901], [1.622, 2.804, 4.901], [1.622, 4.676, 5.527], [3.244, 1.87, 5.525], [-1.629, 4.678, 5.535], [0.007, 1.87, 5.552], [1.627, 4.674, 7.495], [-1.646, 4.681, 7.506], [3.26, 1.863, 7.495], [0.025, 1.87, 7.529], [-1.608, 2.811, 8.123], [-0.003, 5.594, 8.113], [1.658, 2.815, 8.143], [3.219, 5.609, 8.19], [-0.041, 5.566, 10.068], [-1.583, 2.812, 10.098], [1.725, 2.812, 10.116], [3.172, 5.634, 10.172], [0.064, 1.946, 10.704], [3.325, 1.783, 10.77], [-1.664, 4.674, 10.79], [1.544, 4.672, 10.953], [4.139, 0.606, 13.114], [0.859, 3.351, 13.206], [3.301, 2.954, 13.176], [0.068, 0.996, 13.215], [-1.62, 4.804, 13.336], [0.268, 4.814, 15.088], [2.12, 1.505, 15.031], [-1.268, 2.524, 14.991], [0.086, 0.978, 16.522], [-1.63, 4.793, 16.843], [3.28, 2.948, 16.85], [0.856, 3.24, 16.962], [4.238, 0.657, 16.986], [2.135, 1.415, 18.786], [-1.41, 2.752, 18.834], [2.59, 4.67, 18.795], [0.064, 4.791, 18.88], [0.056, 1.133, 20.125], [-1.721, 4.916, 20.766], [3.264, 2.942, 20.701], [0.86, 3.333, 20.862], [4.24, 0.697, 20.753]]}}, {"contact_face": "(10-10)", "contact_strains_percent": [4.8, -3.5], "area_angstrom2": 72.7, "formula": "Ge24O72Pt45Zn72", "electron_barrier_eV": 0.36, "hole_barrier_eV": 2.14, "interface_energy_J_per_m2": 1.17, "rough_electron_barrier_at_the_opposite_face_eV": 0.16, "k_mesh": [4, 2, 1], "largest_force_eV_per_angstrom": 0.074, "relaxation_settled": true, "thickest_mixed_layer_angstrom": 0.0, "contact_atoms": 69, "contact_atoms_over_3.6_angstrom_from_the_semiconductors": 50, "structure_from_the_learned_potential": {"lattice_angstrom": [[6.478, 0.0, 0.0], [0.0, 11.219, 0.0], [-0.283, -2.334, 39.369]], "species": ["Pt", "Ge", "Ge", "Pt", "Ge", "Pt", "Pt", "Pt", "Pt", "Pt", "Pt", "Pt", "Pt", "Ge", "Pt", "Ge", "Ge", "O", "O", "O", "O", "O", "O", "O", "Zn", "O", "Zn", "Zn", "Zn", "Zn", "Zn", "Zn", "Zn", "O", "O", "O", "O", "O", "O", "O", "O", "Zn", "Zn", "Zn", "Zn", "Zn", "Zn", "Zn", "Zn", "O", "O", "O", "O", "O", "O", "O", "O", "Zn", "Zn", "Zn", "Zn", "Zn", "Zn", "Zn", "Zn", "O", "O", "O", "O", "O", "O", "O", "O", "Zn", "Zn", "Zn", "Zn", "Zn", "Zn", "Zn", "Zn", "O", "O", "O", "O", "O", "O", "O", "O", "Zn", "Zn", "Zn", "Zn", "Zn", "Zn", "Zn", "Zn", "O", "O", "O", "O", "O", "O", "O", "O", "Zn", "Zn", "Zn", "Zn", "Zn", "Zn", "Zn", "Zn", "O", "O", "O", "O", "O", "O", "O", "O", "Zn", "Zn", "Zn", "Zn", "Zn", "Zn", "Zn", "Zn", "O", "O", "O", "O", "O", "O", "O", "O", "Zn", "Zn", "Zn", "Zn", "Zn", "Zn", "Zn", "Zn", "O", "O", "O", "O", "O", "O", "O", "O", "Zn", "Zn", "Zn", "Zn", "Zn", "Zn", "Zn", "Zn", "Pt", "Pt", "Pt", "Pt", "Ge", "Ge", "Pt", "Ge", "Pt", "Pt", "Pt", "Ge", "Ge", "Ge", "Pt", "Pt", "Pt", "Pt", "Pt", "Pt", "Pt", "Pt", "Ge", "Ge", "Ge", "Pt", "Pt", "Pt", "Ge", "Ge", "Ge", "Pt", "Pt", "Pt", "Pt", "Pt", "Pt", "Ge", "Ge", "Ge", "Pt", "Pt", "Pt", "Pt", "Pt", "Pt", "Pt", "Pt", "Pt", "Ge", "Ge", "Ge"], "cartesian_positions_angstrom": [[0.191, 10.914, -15.364], [4.575, 7.677, -15.141], [4.646, 3.971, -14.886], [0.524, 7.919, -15.139], [4.483, 0.34, -14.466], [2.977, 9.558, -14.626], [0.032, 2.449, -14.249], [1.258, 4.911, -14.002], [2.152, 0.789, -13.8], [2.786, 7.051, -13.599], [3.799, 4.751, -12.809], [4.342, 1.958, -12.597], [5.453, 8.163, -12.866], [1.341, 8.946, -12.777], [6.3, 10.981, -12.75], [1.983, 2.912, -12.653], [6.011, 5.796, -12.594], [1.633, 8.497, -10.892], [1.609, 2.86, -10.812], [6.446, 5.666, -10.758], [4.896, 8.405, -10.795], [4.913, 2.782, -10.628], [3.228, 5.554, -10.706], [6.47, 11.17, -10.652], [3.258, 7.456, -10.301], [3.206, 11.225, -10.586], [0.029, 1.819, -10.121], [4.787, 10.277, -10.176], [3.265, 1.824, -10.064], [1.602, 4.724, -10.093], [0.039, 7.572, -10.086], [4.824, 4.633, -10.065], [1.644, 10.332, -10.041], [3.234, 7.482, -8.27], [0.024, 1.866, -8.147], [0.019, 7.483, -8.156], [1.6, 4.682, -8.147], [4.868, 4.683, -8.115], [3.235, 1.9, -8.102], [4.86, 10.268, -8.153], [1.61, 10.266, -8.082], [3.251, -0.001, -7.521], [3.233, 5.64, -7.539], [4.835, 8.408, -7.543], [4.88, 2.799, -7.499], [6.456, -0.014, -7.501], [1.656, 8.396, -7.498], [1.615, 2.814, -7.478], [6.473, 5.623, -7.481], [-0.004, -0.0, -5.527], [3.241, 11.22, -5.539], [1.619, 2.814, -5.517], [6.477, 5.618, -5.524], [4.864, 2.808, -5.531], [3.236, 5.618, -5.564], [1.626, 8.407, -5.535], [4.854, 8.407, -5.565], [4.854, 10.276, -4.906], [1.621, 10.286, -4.908], [6.478, 1.866, -4.896], [4.85, 4.678, -4.905], [3.243, 1.866, -4.903], [1.624, 4.684, -4.898], [6.473, 7.491, -4.901], [3.245, 7.476, -4.897], [4.858, 10.284, -2.929], [1.619, 10.284, -2.929], [6.478, 1.87, -2.929], [4.858, 4.675, -2.929], [3.239, 1.87, -2.929], [1.619, 4.675, -2.929], [6.478, 7.48, -2.929], [3.239, 7.48, -2.929], [0.0, 0.0, -2.296], [3.239, 11.219, -2.296], [1.619, 2.805, -2.296], [6.478, 5.61, -2.296], [4.858, 2.805, -2.296], [3.239, 5.61, -2.296], [1.619, 8.415, -2.296], [4.858, 8.415, -2.296], [0.0, 0.0, -0.316], [3.239, 11.219, -0.316], [1.619, 2.805, -0.316], [6.478, 5.61, -0.316], [4.858, 2.805, -0.316], [3.239, 5.61, -0.316], [1.619, 8.415, -0.316], [4.858, 8.415, -0.316], [4.858, 10.284, 0.316], [1.619, 10.284, 0.316], [6.478, 1.87, 0.316], [4.858, 4.675, 0.316], [3.239, 1.87, 0.316], [1.619, 4.675, 0.316], [6.478, 7.48, 0.316], [3.239, 7.48, 0.316], [4.858, 10.284, 2.296], [1.619, 10.284, 2.296], [6.478, 1.87, 2.296], [4.858, 4.675, 2.296], [3.239, 1.87, 2.296], [1.619, 4.675, 2.296], [6.478, 7.48, 2.296], [3.239, 7.48, 2.296], [0.0, 0.0, 2.929], [3.239, 11.219, 2.929], [1.619, 2.805, 2.929], [6.478, 5.61, 2.929], [4.858, 2.805, 2.929], [3.239, 5.61, 2.929], [1.619, 8.415, 2.929], [4.858, 8.415, 2.929], [-0.003, -0.006, 4.912], [3.246, 11.222, 4.905], [1.625, 2.8, 4.908], [6.475, 5.612, 4.913], [4.851, 2.808, 4.912], [3.242, 5.611, 4.905], [1.619, 8.415, 4.911], [4.853, 8.418, 4.915], [4.852, 10.285, 5.545], [1.629, 10.289, 5.52], [6.475, 1.869, 5.512], [4.854, 4.676, 5.536], [3.239, 1.862, 5.545], [1.623, 4.673, 5.511], [6.474, 7.484, 5.529], [3.236, 7.474, 5.534], [1.648, 10.301, 7.499], [1.63, 4.672, 7.49], [-0.003, 1.872, 7.492], [3.238, 1.853, 7.534], [3.227, 7.46, 7.519], [-0.006, 7.492, 7.52], [4.852, 4.679, 7.524], [4.849, 10.284, 7.536], [0.016, -0.002, 8.088], [4.834, 8.407, 8.122], [4.859, 2.799, 8.112], [0.016, 5.606, 8.087], [3.239, -0.004, 8.213], [1.612, 2.809, 8.106], [1.622, 8.439, 8.111], [3.224, 5.597, 8.165], [4.863, 2.807, 10.104], [1.59, 2.806, 10.079], [0.047, 11.213, 10.063], [1.623, 8.469, 10.083], [0.047, 5.599, 10.077], [3.222, 5.568, 10.157], [3.276, 0.001, 10.219], [4.799, 8.386, 10.122], [4.944, 10.264, 10.763], [4.9, 4.657, 10.72], [0.014, 7.5, 10.685], [-0.0, 1.868, 10.744], [3.203, 1.933, 10.773], [3.158, 7.452, 10.788], [1.616, 4.61, 10.958], [1.616, 10.286, 10.95], [-0.014, 5.945, 12.827], [-0.196, 0.467, 12.923], [-0.03, 8.963, 12.883], [2.881, 3.346, 13.122], [4.06, 5.482, 13.153], [4.001, 1.173, 13.173], [0.112, 3.223, 13.195], [4.101, 9.031, 13.377], [2.375, 7.298, 13.326], [2.268, 10.569, 13.53], [5.049, 7.311, 14.867], [0.555, 4.966, 14.977], [0.606, 1.514, 14.955], [0.938, 8.87, 15.124], [2.943, 5.224, 15.346], [3.045, 1.427, 15.38], [1.309, 3.311, 16.827], [1.258, 7.097, 16.754], [1.351, 10.788, 16.698], [5.567, 1.456, 16.881], [5.518, 5.257, 16.887], [5.604, 9.043, 16.962], [3.893, 3.339, 16.732], [3.753, 7.198, 16.92], [3.886, 10.798, 16.854], [2.821, 1.444, 18.412], [2.86, 5.218, 18.35], [2.856, 9.015, 18.42], [0.465, 1.673, 18.894], [0.492, 4.848, 18.809], [0.546, 9.608, 18.88], [4.885, 3.32, 19.152], [4.742, 7.14, 19.253], [4.918, 10.932, 19.249], [1.882, 3.3, 20.458], [1.014, 7.188, 19.588], [2.02, 10.9, 20.566], [3.806, 1.549, 20.789], [3.862, 5.216, 20.589], [3.85, 9.018, 20.726], [-0.229, 1.472, 21.238], [-0.213, 5.086, 21.153], [-0.231, 9.216, 21.211], [4.708, 3.349, 22.715], [4.635, 7.074, 22.365], [4.613, 10.898, 22.781], [2.42, 1.547, 22.898], [2.412, 5.202, 22.523], [2.48, 9.054, 22.733], [0.712, 3.348, 22.965], [0.902, 7.138, 22.154], [0.758, 10.922, 22.911]]}, "structure_relaxed_in_r2scan": {"lattice_angstrom": [[6.478, 0.0, 0.0], [0.0, 11.219, 0.0], [-0.298, -2.378, 39.358]], "species": ["Pt", "Ge", "Ge", "Pt", "Ge", "Pt", "Pt", "Pt", "Pt", "Pt", "Pt", "Pt", "Pt", "Ge", "Pt", "Ge", "Ge", "O", "O", "O", "O", "O", "O", "O", "Zn", "O", "Zn", "Zn", "Zn", "Zn", "Zn", "Zn", "Zn", "O", "O", "O", "O", "O", "O", "O", "O", "Zn", "Zn", "Zn", "Zn", "Zn", "Zn", "Zn", "Zn", "O", "O", "O", "O", "O", "O", "O", "O", "Zn", "Zn", "Zn", "Zn", "Zn", "Zn", "Zn", "Zn", "O", "O", "O", "O", "O", "O", "O", "O", "Zn", "Zn", "Zn", "Zn", "Zn", "Zn", "Zn", "Zn", "O", "O", "O", "O", "O", "O", "O", "O", "Zn", "Zn", "Zn", "Zn", "Zn", "Zn", "Zn", "Zn", "O", "O", "O", "O", "O", "O", "O", "O", "Zn", "Zn", "Zn", "Zn", "Zn", "Zn", "Zn", "Zn", "O", "O", "O", "O", "O", "O", "O", "O", "Zn", "Zn", "Zn", "Zn", "Zn", "Zn", "Zn", "Zn", "O", "O", "O", "O", "O", "O", "O", "O", "Zn", "Zn", "Zn", "Zn", "Zn", "Zn", "Zn", "Zn", "O", "O", "O", "O", "O", "O", "O", "O", "Zn", "Zn", "Zn", "Zn", "Zn", "Zn", "Zn", "Zn", "Pt", "Pt", "Pt", "Pt", "Ge", "Ge", "Pt", "Ge", "Pt", "Pt", "Pt", "Ge", "Ge", "Ge", "Pt", "Pt", "Pt", "Pt", "Pt", "Pt", "Pt", "Pt", "Ge", "Ge", "Ge", "Pt", "Pt", "Pt", "Ge", "Ge", "Ge", "Pt", "Pt", "Pt", "Pt", "Pt", "Pt", "Ge", "Ge", "Ge", "Pt", "Pt", "Pt", "Pt", "Pt", "Pt", "Pt", "Pt", "Pt", "Ge", "Ge", "Ge"], "cartesian_positions_angstrom": [[0.184, 10.936, -15.342], [4.528, 7.716, -15.099], [4.654, 3.894, -14.829], [0.461, 7.901, -15.167], [4.409, 0.292, -14.567], [2.836, 9.554, -14.649], [0.152, 2.42, -14.278], [1.281, 4.879, -14.021], [2.142, 0.695, -13.589], [2.732, 7.05, -13.574], [3.865, 4.802, -12.786], [4.402, 1.964, -12.747], [5.423, 8.132, -12.826], [1.287, 8.917, -12.772], [6.227, 10.97, -12.75], [2.032, 2.917, -12.655], [6.084, 5.791, -12.578], [1.624, 8.519, -10.902], [1.633, 2.868, -10.822], [6.465, 5.667, -10.739], [4.901, 8.403, -10.743], [4.914, 2.779, -10.672], [3.243, 5.565, -10.685], [6.44, 11.18, -10.648], [3.248, 7.467, -10.305], [3.2, 11.227, -10.542], [0.032, 1.838, -10.139], [4.773, 10.275, -10.136], [3.291, 1.835, -10.079], [1.621, 4.724, -10.092], [0.053, 7.574, -10.065], [4.837, 4.622, -10.065], [1.62, 10.352, -10.039], [3.228, 7.487, -8.265], [0.029, 1.87, -8.157], [0.024, 7.484, -8.138], [1.604, 4.681, -8.144], [4.874, 4.683, -8.114], [3.24, 1.906, -8.105], [4.857, 10.269, -8.122], [1.598, 10.268, -8.076], [3.24, 0.006, -7.531], [3.238, 5.641, -7.548], [4.834, 8.402, -7.537], [4.885, 2.8, -7.502], [6.454, -0.003, -7.496], [1.659, 8.403, -7.489], [1.62, 2.814, -7.48], [6.48, 5.62, -7.478], [-0.006, 0.004, -5.52], [3.238, 11.223, -5.541], [1.62, 2.814, -5.516], [6.479, 5.618, -5.519], [4.866, 2.809, -5.531], [3.238, 5.618, -5.567], [1.628, 8.409, -5.525], [4.854, 8.406, -5.557], [4.85, 10.28, -4.91], [1.622, 10.291, -4.909], [6.48, 1.871, -4.896], [4.851, 4.68, -4.907], [3.245, 1.868, -4.906], [1.628, 4.686, -4.9], [6.475, 7.492, -4.901], [3.246, 7.476, -4.897], [4.858, 10.284, -2.929], [1.619, 10.284, -2.929], [6.478, 1.87, -2.929], [4.858, 4.675, -2.929], [3.239, 1.87, -2.929], [1.619, 4.675, -2.929], [6.478, 7.48, -2.929], [3.239, 7.48, -2.929], [0.0, 0.0, -2.296], [3.239, 11.219, -2.296], [1.619, 2.805, -2.296], [6.478, 5.61, -2.296], [4.858, 2.805, -2.296], [3.239, 5.61, -2.296], [1.619, 8.415, -2.296], [4.858, 8.415, -2.296], [0.0, 0.0, -0.316], [3.239, 11.219, -0.316], [1.619, 2.805, -0.316], [6.478, 5.61, -0.316], [4.858, 2.805, -0.316], [3.239, 5.61, -0.316], [1.619, 8.415, -0.316], [4.858, 8.415, -0.316], [4.858, 10.284, 0.316], [1.619, 10.284, 0.316], [6.478, 1.87, 0.316], [4.858, 4.675, 0.316], [3.239, 1.87, 0.316], [1.619, 4.675, 0.316], [6.478, 7.48, 0.316], [3.239, 7.48, 0.316], [4.858, 10.284, 2.296], [1.619, 10.284, 2.296], [6.478, 1.87, 2.296], [4.858, 4.675, 2.296], [3.239, 1.87, 2.296], [1.619, 4.675, 2.296], [6.478, 7.48, 2.296], [3.239, 7.48, 2.296], [0.0, 0.0, 2.929], [3.239, 11.219, 2.929], [1.619, 2.805, 2.929], [6.478, 5.61, 2.929], [4.858, 2.805, 2.929], [3.239, 5.61, 2.929], [1.619, 8.415, 2.929], [4.858, 8.415, 2.929], [-0.006, -0.008, 4.911], [3.244, 11.221, 4.903], [1.623, 2.799, 4.908], [6.472, 5.614, 4.912], [4.85, 2.809, 4.912], [3.241, 5.609, 4.901], [1.614, 8.417, 4.909], [4.848, 8.419, 4.912], [4.849, 10.286, 5.555], [1.628, 10.292, 5.529], [6.472, 1.868, 5.514], [4.852, 4.678, 5.542], [3.238, 1.86, 5.548], [1.622, 4.676, 5.512], [6.469, 7.488, 5.533], [3.231, 7.475, 5.53], [1.644, 10.304, 7.505], [1.625, 4.673, 7.487], [-0.01, 1.865, 7.49], [3.236, 1.847, 7.531], [3.211, 7.454, 7.506], [-0.019, 7.494, 7.519], [4.848, 4.682, 7.529], [4.84, 10.282, 7.541], [0.01, -0.008, 8.108], [4.813, 8.4, 8.135], [4.856, 2.797, 8.116], [0.016, 5.61, 8.094], [3.235, -0.005, 8.241], [1.61, 2.806, 8.101], [1.616, 8.438, 8.118], [3.216, 5.601, 8.184], [4.864, 2.806, 10.102], [1.587, 2.8, 10.065], [0.034, 11.21, 10.077], [1.609, 8.466, 10.079], [0.048, 5.604, 10.08], [3.215, 5.563, 10.17], [3.27, 0.008, 10.243], [4.75, 8.364, 10.116], [4.938, 10.234, 10.784], [4.898, 4.663, 10.702], [-0.016, 7.522, 10.678], [-0.001, 1.868, 10.744], [3.197, 1.952, 10.796], [3.115, 7.44, 10.854], [1.615, 4.597, 10.971], [1.617, 10.277, 10.963], [0.023, 5.962, 12.811], [-0.169, 0.463, 12.936], [0.048, 8.968, 12.891], [2.905, 3.371, 13.124], [4.136, 5.463, 13.198], [4.054, 1.221, 13.206], [0.207, 3.231, 13.148], [4.142, 9.051, 13.349], [2.404, 7.241, 13.377], [2.314, 10.621, 13.54], [5.042, 7.32, 14.843], [0.618, 5.01, 14.963], [0.632, 1.547, 14.936], [0.974, 8.897, 15.145], [3.0, 5.209, 15.404], [3.05, 1.475, 15.403], [1.325, 3.34, 16.801], [1.344, 7.114, 16.731], [1.382, 10.801, 16.727], [5.608, 1.452, 16.846], [5.557, 5.273, 16.842], [5.597, 9.05, 16.891], [3.959, 3.34, 16.757], [3.821, 7.209, 16.988], [3.897, 10.808, 16.805], [2.858, 1.513, 18.439], [2.92, 5.2, 18.391], [2.883, 9.042, 18.464], [0.499, 1.566, 18.871], [0.531, 4.821, 18.783], [0.537, 9.556, 18.824], [4.982, 3.332, 19.124], [4.676, 7.161, 19.426], [4.956, 10.923, 19.172], [1.844, 3.312, 20.486], [1.013, 7.158, 19.541], [1.894, 10.932, 20.525], [3.73, 1.56, 20.794], [3.838, 5.147, 20.64], [3.802, 9.153, 20.771], [-0.35, 1.508, 21.159], [-0.238, 5.111, 21.134], [-0.262, 9.127, 21.144], [4.706, 3.324, 22.822], [4.576, 7.072, 22.404], [4.626, 10.852, 22.756], [2.422, 1.512, 22.925], [2.395, 5.204, 22.553], [2.411, 9.098, 22.754], [0.708, 3.305, 22.901], [0.869, 7.124, 22.155], [0.695, 10.953, 22.784]]}}], "notes_on_the_results": {"notes": ["at electron barriers under 0.37 eV the Fermi level is inside r²SCAN's own conduction band, whose electrons may hold the barrier up", "the search could add or remove atoms at the chemical potentials given, as if from a reservoir, and the interface energy includes what that gained; had the two crystals been their only source, with pure elements left over, the same cells would give 1.18 J/m², or less if those elements reacted in turn"]}, "run_times": ["structure search with the learned potential PET-MAD, 2 runs (101 to 213 atoms): 679 to 1,418 s each on 16 vCPUs (AMD EPYC).", "r²SCAN relaxation in our DFT code, 2 runs (101 to 213 atoms): 214 to 699 s each on 16 vCPUs (Intel Xeon).", "r²SCAN single point in our DFT code (101 atoms): 715 s on 16 vCPUs (AMD EPYC).", "r²SCAN single point in our DFT code (213 atoms): 240 s on 16 vCPUs (AMD EPYC)."]}